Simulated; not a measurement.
{"formula": "Mn2CoSn3", "space_group": "Cmmm", "property": "magnetic moments under pressure", "method": {"name": "r²SCAN, from cells of slightly less and more volume with the shape and atoms relaxed, at 0 K", "program": "dft", "known_error": "In our tests of r²SCAN on three strongly magnetic metals, the net moment's fall with pressure was within 12% of the measured one in two of them, but three times too small in YFe₂, and in 29 crystals whose d ln m/d ln V was 1 or more, another meta-GGA found no magnetic order in half, and typically differed by a factor of two in the rest."}, "notes": ["r²SCAN can give V, Cr or Mn moments that are too large, or that the real metal lacks, and may then make it far too soft. In one test, on ten metals in which a third or more of the atoms were of those elements and had at least 1 μB, three bulk moduli were 24 to 43% below the measured ones, and the rest within 18%.", "The values leave out spin–orbit coupling.", "The remaining notes are on the crystal's structure and ground state.", "r²SCAN puts the magnetic metals Cr, Fe and Co too low in energy beside many of their compounds, so one that has been made can seem unstable, most of all where that element is among its competing phases. r²SCAN puts grey tin, the reference for Sn, about 0.1 eV per atom too far below white tin, the metal (against the real difference in Mehl et al., arXiv:2010.07168). So a metal's formation energy can be about 0.1 eV too high for each Sn atom, as our fit to measured intermetallics also finds, with a wide scatter. That changes its energy above the hull only where elemental Sn is a competing phase.", "r²SCAN can give a metal moments that are too large, or that the real one lacks, and can choose the wrong order.", "r²SCAN's large moments on Mn made several metals' volumes over 5% too large in our tests."], "structure": {"cell": {"a": 5.53, "b": 9.229, "c": 4.528}, "sites": [["Mn", "4e", 0.25, 0.25, 0], ["Co", "2a", 0, 0, 0], ["Sn", "2b", 0.5, 0, 0], ["Sn", "4j", 0, 0.1659, 0.5]], "relaxed_in": "r²SCAN", "starting_structure": "a calculated one from the Open Quantum Materials Database"}, "values": {"log_moment_slope_with_log_volume": 1.1, "hydrostatic_bulk_modulus_GPa": 60.2}, "ground_state": {"method": "r²SCAN", "program": "dft", "energy_above_hull_meV_per_atom": 78, "magnetic_order": "ferromagnetic"}, "notes_on_the_results": {"notes": ["With 2% less and more volume (steps of 0.02 in ln V), and the shape and atoms relaxed, in the same magnetic order, the pressure changes by +1.15 and −1.25 GPa, which is a bulk modulus of 60.2 GPa. Each 1% of volume changes a by 0.54%, b by 0.17% and c by 0.29%.", "The integral of the spin density's size, which is 1.60 μB per atom, changes by −2.43% when squeezed and by +1.96% when stretched, so d ln m/d ln V is 1.10. The net moment changes by −0.284 and +0.210 μB per formula unit."]}, "run_times": {"this_property": ["r²SCAN relaxation in a fixed cell, 8 runs (6 atoms, 768 k-points, spin-polarised): from 16 s to 48 s (both of those: 1 step) on 16 vCPUs, summing to 3.1 min."]}}